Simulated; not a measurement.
{"formula": "SrH2Br4", "space_group": "I-42d", "property": "refractive index and optical absorption", "method": {"name": "r²SCAN+rVV10 by independent particles, moved to HSE06's gap, without excitons, local fields, phonons or spin–orbit coupling", "program": "dft", "known_error": "In our tests on 54 crystals with direct gaps over 1.2 eV, it missed the refractive index measured below the gap by 3% on average, while Abbe numbers were about a quarter too high, and absorption near the edge was often only half the measured."}, "notes": ["The onsets rest on HSE06's gap, which is too narrow in such halides, and leave out excitons, which lower a real edge and so take back part of that error. In our tests on five, that gap lay from 1.5 eV under the measured edge of absorption to 0.3 above it.", "The remaining notes are on the crystal's structure and ground state.", "The gap of a halide in r²SCAN+rVV10 is typically 25 to 35% too narrow, by our tests."], "caution": "Some of these results are doubtful; see the notes after them.", "values": {"refractive_index_at_long_wavelengths": 1.84, "electronic_permittivity": 3.4, "refractive_index_at_589_nm": 1.88, "refractive_index_at_589_nm_by_polarisation": {"across c": 1.95, "along c": 1.75}, "birefringence_at_long_wavelengths": 0.185, "birefringence_at_589_nm": 0.201, "abbe_number": 33, "onset_of_direct_absorption_at_1_per_μm_eV": 5.67, "onset_above_band_gap_eV": 0.28, "onset_of_direct_absorption_at_10_per_μm_eV": 6.09, "direct_absorption_at_589_nm_per_μm": 0, "efficiency_of_an_ideal_solar_cell_0.5_μm_thick_by_direct_absorption_percent": 0.0}, "structure": {"cell": {"a": 9.418, "c": 7.97}, "sites": [["Sr", "4a", 0, 0, 0], ["H", "8d", 0.306, 0.25, 0.125], ["Br", "16e", 0.0709, 0.6926, 0.9037]], "relaxed_in": "r²SCAN+rVV10", "starting_structure": "a calculated one from the Alexandria database"}, "ground_state": {"method": "r²SCAN+rVV10", "program": "dft", "energy_above_hull_meV_per_atom": 50, "magnetic_order": "none"}, "notes_on_the_results": {"notes": ["Every transition is moved up by 0.79 eV, which makes the least direct gap 5.39 eV, as in HSE06. That is also its band gap.", "The transition across r²SCAN+rVV10's least direct gap, at Γ, is forbidden or nearly so: its Kane energy 2|p|²/m is under 0.01 eV. The first transition at that point whose mean Kane energy is 1 eV or more lies 0.29 eV higher.", "The polarisations' onsets lie close together: their spread, from where one reaches 1 per μm to where all do, is 0.03 eV.", "Up to 12 eV, the mean ε₂, smoothed by 0.1 eV, has peaks of 7.2 at 7.3 eV and 5.9 at 8.4 eV.", "Spin–orbit coupling, which is left out, narrows the band gap by 0.07 eV, and may move the onsets by as much."]}, "run_times": {"this_property": ["HSE06 single point with band energies (14 atoms, 3×3×3 k-mesh, bands at 5 k-points): 18 s on 16 vCPUs (Intel Xeon).", "r²SCAN+rVV10 single point with independent-particle optics (14 atoms, 45 k-points, 115 bands, k·p interpolation between the k-points): 42 s on 4 vCPUs (Intel Xeon).", "r²SCAN+rVV10 single point with independent-particle optics (14 atoms, 45 k-points, 1 k-point for the optics, 47 empty bands): 28 s on 4 vCPUs (Intel Xeon).", "Together these used 9.5 vCPU-minutes."]}}